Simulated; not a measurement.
{"formula": "CdZn4Te4S", "space_group": "Imm2", "property": "point defect", "of": {"defect": "Te vacancy", "site": ["Te", "4d", 0, 0.1009, 0.3018]}, "method": {"name": "r²SCAN+rVV10 supercell at one k-point, searched from several starting structures in PBEsol, corrected for its size, and set against HSE06's band edges", "program": "VASP 6.6.1, with our DFT code for the band edges and the permittivity, and pydefect 0.10.1 for the correction", "known_error": "Seven anion vacancies' levels were 0.6 eV from measured ones on average; formation energies were 0.5 eV off for Schottky and Frenkel pairs, nearly all in halides, and a like calculation of neutral oxygen vacancies was 0.8 eV off."}, "notes": ["Charges from +2 to −4 were calculated, in a supercell of 50 atoms whose images lie 10.5 Å apart. There, at one mean-value k-point, away from Γ, VASP relaxed 20 defect structures with PBEsol, and then, with r²SCAN+rVV10, the best at each charge that the defect held. A relaxation stops, often at its first step in the second functional, once it is predicted to gain under 4 meV more in the first or 8 meV in the second, and that gain is counted. One that runs out of steps may have up to 50 meV left. The size correction (after Kumagai and Oba) uses a static permittivity of 10.2 to 10.3 by axis. Of two sites it is on the one that is lowest at a charge of +2, by 0.02 eV in PBEsol. Its other charges were started only there, and on another site its levels may differ.", "The remaining notes are on the crystal's structure and ground state.", "The gap in r²SCAN+rVV10 is typically 20 to 30% too narrow, by our tests.", "With spin–orbit coupling a gap in r²SCAN+rVV10 is usually too narrow, so it needn't be nearer the real one than the gap without."], "caution": "Some of these results are doubtful; see the notes after them.", "structure": {"cell": {"a": 4.276, "b": 21.19, "c": 6.039}, "sites": [["Cd", "2a", 0, 0, 0], ["Zn", "4d", 0, 0.2031, 0.0543], ["Zn", "4d", 0, 0.4078, 0.0528], ["Te", "4d", 0, 0.1009, 0.3018], ["Te", "4d", 0, 0.3045, 0.3023], ["S", "2b", 0, 0.5, 0.2638]], "relaxed_in": "r²SCAN+rVV10", "starting_structure": "a calculated one, made by putting other elements into a structure from the Materials Project or the Crystallography Open Database and relaxing it with the learned potential PET-OMat"}, "values": {"host_band_gap_eV": 2.01, "stable_charges": [2, 0, -2], "transition_levels": [{"charges": "+2/0", "above_valence_band_eV": 0.7, "below_conduction_band_eV": 1.31}, {"charges": "0/-2", "above_valence_band_eV": 1.52, "below_conduction_band_eV": 0.49}], "formation_energy_with_fermi_level_at_valence_band_top_eV": {"+2": 0.67, "+1": 1.72, "0": 2.07, "-1": 3.81, "-2": 5.11, "-3": 7.91}, "formation_energy_with_fermi_level_in_mid_gap_eV": 2.07, "growth_for_these_energies": {"favours_the_defect": "most", "chemical_potentials_from_elements_at_0_K_eV": {"Te": -1.03}, "in_equilibrium_with": ["the phases into which the crystal would decompose, in its place", "elemental Cd", "solid CdTe from the Materials Project"]}, "opposite_growth": {"chemical_potentials_from_elements_at_0_K_eV": {"Te": 0.0}, "in_equilibrium_with": ["the phases into which the crystal would decompose, in its place", "elemental Te"], "adds_to_formation_energy_eV": 1.03}, "capture_of_a_carrier": {"charge_before": 1, "captures": "hole", "zero_phonon_line_eV": 1.05, "relaxation_energy_eV": 0.93, "mean_phonon_energy_meV": 11, "huang_rhys_factor": 86.1, "classical_barrier_to_nonradiative_capture_eV": 0.0, "emission_peak_if_radiative_eV": null, "emission_width_at_300_K_eV": null}}, "ground_state": {"method": "r²SCAN+rVV10", "program": "our DFT code", "energy_above_hull_meV_per_atom": 28, "magnetic_order": "none"}, "notes_on_the_results": {"notes": ["Aligned by the mean electrostatic potential, HSE06's valence-band top lies 0.26 eV below r²SCAN+rVV10's, and its conduction-band bottom 0.22 eV above r²SCAN+rVV10's, whose gap is 1.53 eV with the supercell's settings. These values leave out spin–orbit coupling, which narrows the ground state's gap by 0.20 eV. Unless it is said below, a deep level stays put while those edges move, so its depth changes by that edge's shift.", "The level (+2/0) takes more than one electron at once (negative U), and there the charge +1 lies 0.35 eV higher. The level (0/−2) takes more than one electron at once (negative U), and there the charge −1 lies 0.21 eV higher.", "At a charge of +2, its 3 nearest Zn (at first 2.63 Å away) move about 0.55 Å outwards, and its nearest Cd (at first 2.81 Å away) moves about 0.5 Å outwards. At a charge of 0, one Cd atom nearby moves 1.0 Å towards the site, and then has 1 Zn at 2.66 Å, 2 S at 2.86 Å and 1 Te at 3.01 Å. At a charge of −2, its 3 nearest Zn (at first 2.63 Å away) move about 0.55 Å inwards, and its nearest Cd (at first 2.81 Å away) moves about 0.8 Å inwards.", "These energies put the crystal 28 meV per atom above its competing phases of other formulas, which is within the functional's error, so it is taken as level with them, which narrows the chemical potentials' range or fixes them.", "At a charge of +1 the defect can capture a hole from the valence-band top, which frees 1.05 eV. The atoms then move, by 11.8 amu^½ Å in mass-weighted distance, and give 0.93 eV to phonons, so the emission peaks at 0.13 eV. Of that relaxation, 0.09 eV is the correction for the cell's size, mostly for the ions' polarisation beyond it. The motion and its forces are only those within the cell. By the forces that set off that motion, the phonons' mean energy is 11 meV, and so the Huang–Rhys factor is 86. That makes the band 0.23 eV wide at half its height in the cold, and 0.52 eV at 300 K. The two states' parabolas cross 0.00 eV up, which is the classical barrier to capture without light. Any error in HSE06's gap passes into these energies. This capture is at the level (+2/+1), 1.05 eV above the valence-band top and 0.96 eV below the conduction-band bottom. That isn't among the levels above, since the state at a charge of +1 misses being stable by 0.35 eV where it comes nearest. In that state, with one unpaired electron and 43% of the atoms' spin on one Cd, its 3 nearest Zn (at first 2.63 Å away) move about 0.4 Å outwards, and its nearest Cd (at first 2.81 Å away) moves about 0.5 Å inwards. Stiff modes rule the phonons' mean energy, so the Huang–Rhys factor is a lower bound. By these energies so much of what the capture frees goes to phonons that it would hardly give light, so its peak and width are only for information. In our tests in GaN, this method's emission peaks were 0.15 to 0.9 eV too low.", "With the Fermi level at the valence-band top, the formation energy is 10.56 eV at a charge of −4. By these runs that charge is never stable, and in a larger cell the defect may not keep it.", "The size correction reaches 2.0 eV, so the energy at a charge of −3 is less sure. Only the nearest neighbours are listed, so longer bonds may be left out."]}, "run_times": {"this_property": ["Our DFT code, r²SCAN single point (10 atoms, 36 k-points): 5 s on 4 vCPUs (AMD EPYC 9R45).", "Our DFT code, r²SCAN single point (10 atoms, 200 k-points): 8 s on 16 vCPUs (Intel Xeon).", "Our DFT code, r²SCAN single point with band energies, 3 runs (10 atoms): from 15 s (36 k-points, bands at 4 k-points) to 32 s (36 k-points, bands at 60 k-points) on 4 vCPUs (Intel Xeon), summing to 68 s.", "Our DFT code, HSE06 single point with band energies (10 atoms, 48 k-points, bands at 1 k-point): 57 s on 16 vCPUs (AMD EPYC).", "Our DFT code, r²SCAN DFPT Γ-point phonons, permittivity and Born charges with their ground state (10 atoms, 64 k-points, 432-point k-mesh for the density and further k-points of its own for the field's response): 7 s on one H100 GPU.", "pydefect, finite-size charge corrections, 25 runs: 2 to 4 s each on 4 vCPUs, summing to 56 s.", "Its runs, timed or not, include those on the perfect crystal, and any on an element, but not those behind its hull of competing phases."]}}